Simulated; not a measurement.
{"formula": "AuF", "space_group": "Pnma", "property": "lattice thermal conductivity", "of": {"temperature_K": 600}, "method": {"name": "the phonons' Boltzmann equation with three-phonon, four-phonon and isotope scattering but none by electrons, and wave-like tunnelling between branches, on forces from r²SCAN+rVV10", "program": "The DFT code, phono3py 4.13 and FourPhonon 1.3, with our own scripts for the force constants", "known_error": "In our test of r²SCAN+rVV10 near 300 K on 14 crystals of layers or chains, and none of molecules, it was typically a factor of 1.4 from the measured value, and mostly too high. None of those was a metal or a magnet, or held hydrogen."}, "notes": ["The conductivity is a mean over directions, for the perfect lattice as it is at 0 K, whether or not that survives to this temperature.", "The force constants were fitted to the forces in 140 randomly displaced supercells, without the long-range forces of Born charges, which need a gap.", "Across weak bonds the value is the least sure: in three layered crystals, other random supercells moved it by 11 to 24%, and the ratio of the best direction to the worst by up to 37%.", "The strongest bonds set the cubic forces' share, which says little of a loosely held atom.", "The carriers' medians are weighted by the heat that each mode carries, and that of the free path needn't be the product of the other two. These medians follow whichever modes still carry the heat, so more scattering can raise them.", "The carriers' speed along a direction is only its part that way, and the figures that name no direction are of the mean.", "Branches are counted from the lowest at each wavevector.", "The phonons' mesh has 1,275 wavevectors, and a listed mode's share of the heat is that of all its equivalent wavevectors together. The modes nearest Γ also stand for the longer waves that the mesh misses, so their shares, and those of the lowest frequencies, depend on the mesh. The four-phonon rates are sampled at random, so the lifetime and share of a mode that is scattered mostly that way can be far off.", "Tunnelling between branches is in the conductivity, and is left out of the shares of the heat and of the medians.", "The heat capacity and the diffusivity too are the vibrations' alone.", "The supercells' electrons are smeared by 0.2 eV, which weakens any anomaly that comes from the Fermi surface.", "Wavevectors q are in the reciprocal axes of the conventional cell.", "The values leave out spin–orbit coupling."], "caution": "Some of these results are doubtful; see the notes after them.", "structure": {"cell": {"a": 11.145, "b": 3.328, "c": 3.155}, "sites": [["Au", "4c", 0.0768, 0.25, 0.1233], ["F", "4c", 0.3149, 0.25, 0.8108]], "relaxed_in": "r²SCAN+rVV10", "starting_structure": "a calculated one from the Open Quantum Materials Database"}, "values": {"conductivity_W_per_m_K": 3.9, "conductivity_by_axis_W_per_m_K": {"a": 1.3, "b": 9.6, "c": 0.93}, "isotopically_pure_conductivity_W_per_m_K": 3.9, "conductivity_in_100_nm_grains_W_per_m_K": 3.5, "conductivity_by_axis_within_one_100_nm_grain_W_per_m_K": {"a": 1.1, "b": 8.4, "c": 0.86}, "frequency_below_which_heat_is_carried_in_100_nm_grains_cm-1": {"50%": 65, "90%": 176}, "percent_of_heat_by_the_lowest_three_branches_in_100_nm_grains": 42, "lattice_thermal_diffusivity_mm2_per_s": 1.4, "isochoric_heat_capacity_MJ_per_m3_K": 2.76, "heat_carriers": {"median_free_path_nm": 10, "median_speed_km_per_s": 1.8, "median_lifetime_ps": 4.8, "percent_of_heat_capacity_that_carries_half_the_heat": 6.1}, "heat_carriers_along_the_best_direction": {"median_speed_km_per_s": 1.8, "median_lifetime_ps": 4.8, "percent_of_heat_capacity_that_carries_half_the_heat": 4.9}, "heat_carriers_along_the_worst_direction": {"median_speed_km_per_s": 0.75, "median_lifetime_ps": 4.3, "percent_of_heat_capacity_that_carries_half_the_heat": 2.8}, "frequency_below_which_heat_is_carried_cm-1": {"50%": 64, "90%": 159}, "percent_of_heat_by_frequency_cm-1": {"0 to 50": 31, "50 to 100": 55, "100 to 150": 4, "150 to 200": 4, "200 to 250": 0, "250 to 300": 1, "over 300": 5}, "percent_of_heat_by_branch": {"1": 11, "2": 13, "3": 21, "4": 14, "5": 13, "6": 9, "7 to 24": 19}, "modes_that_carry_the_most_heat": [{"branch": 3, "at": "q = (0, 1/15, 0)", "equivalent_wavevectors": 2, "frequency_cm-1": 25, "speed_km_per_s": 3.6, "lifetime_ps": 39, "percent_of_heat": 1.8}, {"branch": 3, "at": "q = (0, 1/15, 1/17)", "equivalent_wavevectors": 4, "frequency_cm-1": 26, "speed_km_per_s": 3.2, "lifetime_ps": 25, "percent_of_heat": 1.5}, {"branch": 2, "at": "q = (1/5, 1/15, 0)", "equivalent_wavevectors": 4, "frequency_cm-1": 14, "speed_km_per_s": 1.9, "lifetime_ps": 42, "percent_of_heat": 0.8}, {"branch": 2, "at": "q = (1/5, 1/15, 1/17)", "equivalent_wavevectors": 8, "frequency_cm-1": 16, "speed_km_per_s": 1.7, "lifetime_ps": 27, "percent_of_heat": 0.8}, {"branch": 4, "at": "q = (1/5, 1/15, 1/17)", "equivalent_wavevectors": 8, "frequency_cm-1": 33, "speed_km_per_s": 2.9, "lifetime_ps": 7.8, "percent_of_heat": 0.6}, {"branch": 3, "at": "q = (1/5, 0, 0)", "equivalent_wavevectors": 2, "frequency_cm-1": 15, "speed_km_per_s": 2.3, "lifetime_ps": 35, "percent_of_heat": 0.6}, {"branch": 2, "at": "q = (1/5, 0, 1/17)", "equivalent_wavevectors": 4, "frequency_cm-1": 15, "speed_km_per_s": 2.1, "lifetime_ps": 22, "percent_of_heat": 0.5}, {"branch": 4, "at": "q = (2/5, 1/5, 1/17)", "equivalent_wavevectors": 8, "frequency_cm-1": 47, "speed_km_per_s": 2.8, "lifetime_ps": 7.5, "percent_of_heat": 0.5}], "heat_capacity_weighted_anharmonic_linewidth_percent_of_frequency": 4.3, "that_linewidth_without_four_phonon_scattering_percent": 2.8, "cubic_forces_at_classical_thermal_displacements_percent_of_harmonic": 26, "four_phonon_percent_of_heat_carrying_phonons_scattering": 27, "tunnelling_percent_of_conductivity": 5}, "ground_state": {"method": "r²SCAN+rVV10", "program": "dft", "energy_above_hull_meV_per_atom": 36, "magnetic_order": "none"}, "notes_on_the_results": {"notes": ["In r²SCAN+rVV10 the crystal has no gap, or one of under 0.1 eV. Heat that electrons carry, which is most of a good metal's, is left out, and so is their scattering of phonons. In our test, InAs, InSb and black phosphorus, whose calculated gaps are under 0.1 eV, came within 13% of their measured conductivities. Cu, TiC and θ-TaN came within 15% of the lattice's part in published calculations that have that scattering, but W was 4 times as high. Al was about 2 to 3.5 times as high as published even without it. TiN, HfN, TaC and NbC, which were checked for their high values, were 4 to 9 times as high as published lattice parts.", "The conductivity would be 64% higher without four-phonon scattering, and 16% lower in the relaxation-time approximation. The rise without four-phonon scattering is more than those collisions' share suggests, partly since it rests on modes with little other scattering, which are sampled coarsely.", "Our own correction for the longest sound waves, which phono3py's mesh samples poorly, gives 4% of the conductivity.", "The grains' walls are taken to scatter every phonon. The conductivity in grains includes 0.21 W/(m K) of tunnelling, which was calculated again with the walls' scattering added to the modes' widths. The values by axis within one grain include tunnelling.", "Tunnelling isn't calculated again for the mean values without four-phonon scattering and with one isotope of each element, but is held at 0.21 W/(m K).", "By the fitted force constants, the lowest optical mode at Γ is 31 cm⁻¹, moving the atoms mostly along c, with 98% of its kinetic energy on Au; and the lowest mode of the waves that double the cell, at q = (1/2, 0, 0), is 17 cm⁻¹, moving the atoms mostly along c, with 91% of its kinetic energy on Au. Under 40 cm⁻¹ the fit can be off by tens of cm⁻¹, and can hide a weak instability. A mode can be low because its atoms are heavy, so these shares needn't show which atom is held most loosely.", "At 600 K its phonons are strongly damped. Heat then also shifts their frequencies, which is left out, and can change the value by a third or more.", "A separate calculation of its harmonic spectrum, by frozen waves, found no imaginary mode at its own wavevectors.", "The remaining notes are on the crystal's structure and ground state.", "The ground state's bands, in r²SCAN+rVV10, touch or overlap only slightly, and that functional can close a real gap."]}, "run_times": {"this_property": ["Drawing of randomly displaced supercells: 1 s on 4 vCPUs (AMD EPYC).", "r²SCAN+rVV10 single point, 144 runs: from 10 s (24 atoms, 72 k-points) to 78 s (40 atoms, 75 k-points) on 16 vCPUs, summing to 60 min.", "phono3py and FourPhonon, phonon Boltzmann transport with three-phonon scattering and randomly sampled four-phonon processes, after a fit of force constants to given forces (8 atoms, 1,275 three-phonon q-points): 4.9 min on 16 vCPUs (AMD EPYC).", "Together these used 17 vCPU-hours."]}}